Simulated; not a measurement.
{"formula": "RuAl", "space_group": "Pm-3m", "property": "dilute substitutional solute", "of": {"solute": "Cu"}, "method": {"name": "r²SCAN supercell, relaxed in a fixed cell and corrected for its strain", "program": "dft", "known_error": "In pure non-magnetic metals, plain r²SCAN missed 22 measured heats of solution by 0.13 eV on average and up to 0.5, 32 changes of volume by 0.6 Å³ and up to 3.8, with transition metals' the worst, and 18 bindings with a vacancy by 0.07 eV and up to 0.2, and all three heats at saturation were 0.3 to 0.7 eV too high; no compound was checked."}, "notes": ["One atom of Cu took the place of one of Ru or Al in a supercell of 64 atoms that repeats every 10.3 Å, and the atoms were relaxed in the fixed cell. Each of two unlike sites was calculated."], "values": {"replaces": "Ru", "heat_of_solution_from_its_element_eV": -0.23, "chemical_potential_of_the_replaced_atom_for_that_heat_from_its_element_eV": -0.44, "heat_of_solution_at_saturation_eV": 0.15, "change_of_volume_Å3_per_solute_atom": -0.7, "strongest_binding_with_a_neighbouring_vacancy_that_is_not_rare_at_that_chemical_potential_eV": 0.08, "that_vacancy_is_of": "Ru"}, "structure": {"cell": {"a": 2.982}, "sites": [["Ru", "1a", 0, 0, 0], ["Al", "1b", 0.5, 0.5, 0.5]], "relaxed_in": "r²SCAN", "starting_structure": "a measured one from the Crystallography Open Database"}, "ground_state": {"method": "r²SCAN", "program": "dft", "energy_above_hull_meV_per_atom": 0, "magnetic_order": "none"}, "notes_on_the_results": {"notes": ["Its heat of solution on Ru is −0.23 eV, counted from fcc Cu (space group Fm-3m), so dissolving it gives off heat. That is for the growth of the host that favours the solute most, with a chemical potential, counted from the element at 0 K, of −0.44 eV for Ru, in equilibrium with solid Ru₂Al₃ from the Materials Project. The heat would be 0.97 eV on Al, in the growth that favours each. So those differences needn't be site preferences. The Cu prefers the site of Ru to that of Al by 1.65 eV where the host is grown poorest in Ru, and the site of Ru to that of Al by 0.76 eV where it is poorest in Al. At saturation the heat on Ru is 0.15 eV, with chemical potentials, counted from the elements at 0 K, of −0.39 eV for Cu and −0.44 eV for Ru, in equilibrium with solid Ru₅CuAl₆ from Alexandria. That heat depends on how stable solid Ru₅CuAl₆ really is, for which only a predicted structure was used. The higher the heat at saturation, the less dissolves.", "With the Cu on Ru, relaxing moves the nearest atoms: 8 Al by 0.05 Å outwards; 6 Ru by 0.05 Å inwards. The Cu stays on the site, and as nearest neighbours has 8 Al at 2.63 Å and 6 Ru at 2.94 Å. By the cell's stress and the host's bulk modulus, each atom of Cu would shrink the crystal by 0.7 Å³, or 6% of a mean atom's volume. The Cu has next to no moment.", "On Al the Cu would change the volume by −1.3 Å³, and has 8 Ru at 2.56 Å and 6 Al at 3.00 Å.", "Its binding energy with a vacancy of Ru at 2.98 Å is 0.08 eV, so they attract. There the Cu, which is on Ru, moves 0.07 Å away from the empty site. With other neighbours it is 0.30 eV for Al at 2.58 Å. Each is counted from the solute and the vacancy in cells of their own, with every cell corrected for its strain. A lone vacancy takes 1.32 eV on Ru and 3.53 eV on Al, in the growth for which the heat of solution is given. The vacancies' order may differ at other chemical potentials. No other form of a vacancy was sought, such as one in which another element's atom has moved in or two neighbours have bonded, and that can be much cheaper. A kind that takes over 0.3 eV more than the cheapest is rare, and its binding doesn't count. Some of the cells behind the other figures, with a vacancy of Al, have moments that the real crystal may lack, with a net one of up to 5.2 μB.", "No site between the atoms was calculated. Each cell without a vacancy was relaxed again after the Cu had been pushed 0.3 Å off its place, so that no symmetry could hold it. That gained no more than 0.02 eV. The cells with a vacancy kept their starting symmetry. A lower form may still have been missed. Zero-point motion and the entropy of vibrations are left out."]}, "run_times": {"this_property": ["Choice of a supercell: 3 s on 16 vCPUs (AMD EPYC).", "r²SCAN single point, 5 runs: from 5 s (2 atoms, 6,912 k-points) to 9.7 min (63 atoms, 3×3×3 k-mesh, spin-polarised) on 4 vCPUs, summing to 18 min.", "r²SCAN single point, 12 runs: from 21 s (63 atoms, 3×3×3 k-mesh, spin-polarised) to 4.7 min (63 atoms, 6×6×6 k-mesh, spin-polarised) on 16 vCPUs, summing to 13 min.", "r²SCAN relaxation in a fixed cell, 16 runs (3×3×3 k-mesh): from 13 s (64 atoms, 3 steps) to 4.8 min (64 atoms, 5 steps) on 16 vCPUs, summing to 16 min.", "Together these used 8.8 vCPU-hours.", "Its runs, timed or not, include those on the perfect crystal, but not any shared ones behind its elements' energies and its competing phases."]}}